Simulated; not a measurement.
{"formula": "V2O3F3", "space_group": "P1", "property": "electric field gradients and quadrupole couplings", "method": {"name": "r²SCAN+U (U = 1 eV on V)", "program": "dft", "known_error": "In our tests on 74 crystals, none a known magnet or with a U, 83 quadrupole couplings lay typically 10% from the measured ones, but small ones can be far off, and in four salts with nearly degenerate d orbitals Fe's Mössbauer splittings were mostly 1.6 to 3 times too large."}, "notes": ["The gradients are for atoms at rest. Vzz is the tensor's principal value of largest size. A coupling is the size of eQVzz/h, for the isotope's tabulated quadrupole moment Q (Stone, IAEA, INDC(NDS)-0833, 2021). A site's number counts its element's sites in the structure's order.", "The gradients are those of the magnetic state, whose order, uneven filling of the orbitals or slight distortion can give a site a gradient or an asymmetry that the structure's symmetry forbids. Where it makes a site's atoms differ, the largest is given. An NQR line leaves out the hyperfine field of that order, which would split it.", "The remaining notes are on the crystal's structure and ground state.", "r²SCAN+U can choose the wrong magnetic order, or give one to a crystal that really has none.", "A U can give moments to a compound with one d electron that really has none, as it does the metal SrVO₃, and VO₂, whose ions really pair."], "caution": "The crystal's structure or ground state is in some doubt; see the notes after the results.", "values": {"sites": {"V1": {"Vzz_1e21_V_per_m2": -6.09, "asymmetry": 0.55, "Vzz_axis": "at 27° to its shortest bond (to O)", "isotope": "51V", "quadrupole_coupling_size_MHz": 7.66, "highest_NQR_line_MHz": 1.59}, "V2": {"Vzz_1e21_V_per_m2": -3.12, "asymmetry": 0.47, "Vzz_axis": "at 85° to its shortest bond (to O)", "isotope": "51V", "quadrupole_coupling_size_MHz": 3.92, "highest_NQR_line_MHz": 0.821}, "V3": {"Vzz_1e21_V_per_m2": -6.46, "asymmetry": 0.27, "Vzz_axis": "at 19° to its shortest bond (to O)", "isotope": "51V", "quadrupole_coupling_size_MHz": 8.13, "highest_NQR_line_MHz": 1.73}, "V4": {"Vzz_1e21_V_per_m2": -3.19, "asymmetry": 0.24, "Vzz_axis": "at 89° to its shortest bond (to O)", "isotope": "51V", "quadrupole_coupling_size_MHz": 4.01, "highest_NQR_line_MHz": 0.855}, "V5": {"Vzz_1e21_V_per_m2": -5.8, "asymmetry": 0.67, "Vzz_axis": "at 26° to its shortest bond (to O)", "isotope": "51V", "quadrupole_coupling_size_MHz": 7.29, "highest_NQR_line_MHz": 1.49}, "V6": {"Vzz_1e21_V_per_m2": 3.81, "asymmetry": 0.2, "Vzz_axis": "at 88° to its shortest bond (to O)", "isotope": "51V", "quadrupole_coupling_size_MHz": 4.79, "highest_NQR_line_MHz": 1.02}, "O1": {"Vzz_1e21_V_per_m2": -1.31, "asymmetry": 0.57, "isotope": "17O", "quadrupole_coupling_size_MHz": 0.814, "highest_NQR_line_MHz": 0.231}, "O2": {"Vzz_1e21_V_per_m2": -2.9, "asymmetry": 0.37, "isotope": "17O", "quadrupole_coupling_size_MHz": 1.8, "highest_NQR_line_MHz": 0.525}, "O3": {"Vzz_1e21_V_per_m2": -4.76, "asymmetry": 0.66, "isotope": "17O", "quadrupole_coupling_size_MHz": 2.95, "highest_NQR_line_MHz": 0.825}, "O4": {"Vzz_1e21_V_per_m2": -2.71, "asymmetry": 0.44, "isotope": "17O", "quadrupole_coupling_size_MHz": 1.68, "highest_NQR_line_MHz": 0.486}, "O5": {"Vzz_1e21_V_per_m2": 0.88, "asymmetry": 0.26, "isotope": "17O", "quadrupole_coupling_size_MHz": 0.543, "highest_NQR_line_MHz": 0.161}, "O6": {"Vzz_1e21_V_per_m2": -1.39, "asymmetry": 0.6, "isotope": "17O", "quadrupole_coupling_size_MHz": 0.861, "highest_NQR_line_MHz": 0.243}, "O7": {"Vzz_1e21_V_per_m2": -3.36, "asymmetry": 0.45, "isotope": "17O", "quadrupole_coupling_size_MHz": 2.08, "highest_NQR_line_MHz": 0.601}, "O8": {"Vzz_1e21_V_per_m2": -5.42, "asymmetry": 0.1, "isotope": "17O", "quadrupole_coupling_size_MHz": 3.35, "highest_NQR_line_MHz": 1.0}, "O9": {"Vzz_1e21_V_per_m2": -4.45, "asymmetry": 0.25, "isotope": "17O", "quadrupole_coupling_size_MHz": 2.75, "highest_NQR_line_MHz": 0.816}, "F1": {"Vzz_1e21_V_per_m2": 10.8, "asymmetry": 0.06}, "F2": {"Vzz_1e21_V_per_m2": 11.8, "asymmetry": 0.24}, "F3": {"Vzz_1e21_V_per_m2": 12.3, "asymmetry": 0.21}, "F4": {"Vzz_1e21_V_per_m2": 9.55, "asymmetry": 0.15}, "F5": {"Vzz_1e21_V_per_m2": 11.7, "asymmetry": 0.33}, "F6": {"Vzz_1e21_V_per_m2": 13.2, "asymmetry": 0.14}, "F7": {"Vzz_1e21_V_per_m2": 12.3, "asymmetry": 0.04}, "F8": {"Vzz_1e21_V_per_m2": 13.3, "asymmetry": 0.05}, "F9": {"Vzz_1e21_V_per_m2": 12.6, "asymmetry": 0.24}}}, "structure": {"cell": {"a": 5.115, "b": 5.159, "c": 12.969, "alpha": 90.03, "beta": 90.36, "gamma": 119.58}, "sites": [["V", "1a", 0, 0, 0], ["V", "1a", 0.0187, 0.002, 0.4947], ["V", "1a", 0.3248, 0.6355, 0.8377], ["V", "1a", 0.3983, 0.6667, 0.3248], ["V", "1a", 0.7056, 0.3033, 0.655], ["V", "1a", 0.7373, 0.3437, 0.172], ["O", "1a", 0.0195, 0.4374, 0.2545], ["O", "1a", 0.0618, 0.5898, 0.7571], ["O", "1a", 0.1563, 0.3508, 0.9184], ["O", "1a", 0.3949, 0.1112, 0.5905], ["O", "1a", 0.5962, 0.5869, 0.246], ["O", "1a", 0.7295, 0.9159, 0.4186], ["O", "1a", 0.7409, 0.7885, 0.9186], ["O", "1a", 0.8172, 0.0989, 0.0829], ["O", "1a", 0.9518, 0.2473, 0.5897], ["F", "1a", 0.1527, 0.758, 0.4256], ["F", "1a", 0.3123, 0.9247, 0.9209], ["F", "1a", 0.311, 0.3419, 0.4198], ["F", "1a", 0.4012, 0.2574, 0.0816], ["F", "1a", 0.4422, 0.0114, 0.2521], ["F", "1a", 0.4932, 0.4619, 0.7548], ["F", "1a", 0.6331, 0.03, 0.7586], ["F", "1a", 0.8069, 0.6765, 0.5922], ["F", "1a", 0.985, 0.6836, 0.0815]], "relaxed_in": "r²SCAN+U (U = 1 eV on V)", "starting_structure": "a calculated one from the Materials Project"}, "ground_state": {"method": "r²SCAN+U", "program": "dft", "energy_above_hull_meV_per_atom": 11, "magnetic_order": "antiferromagnetic"}, "notes_on_the_results": {"notes": ["By Löwdin's projections, V1's d orbitals hold 3.12 electrons, and dxy + dx²−y² − (dxz + dyz)/2 − dz² is −0.24, with z along the axis of Vzz; V3's d orbitals hold 3.10 electrons, and dxy + dx²−y² − (dxz + dyz)/2 − dz² is −0.28, with z along the axis of Vzz; V5's d orbitals hold 3.11 electrons, and dxy + dx²−y² − (dxz + dyz)/2 − dz² is −0.23, with z along the axis of Vzz. These counts move charge from anions to cations, so they compare only between sites with like neighbours, and to about 0.03 electron. A positive imbalance makes Vzz more positive, but uneven p orbitals, which aren't counted, often outweigh it.", "The remaining notes are on the crystal's structure and ground state.", "Another structure of this formula, one built by analogy in space group P-1, is large and not calculated here, and lies about 6 meV per atom below the crystal by learned potentials' estimate. The estimate rests on a structure that a learned potential relaxed, and DFT didn't.", "The electrons with a U may settle in several states, and this is the lowest that a search found in this cell."]}, "run_times": {"this_property": ["r²SCAN+U single point with electric field gradients (48 atoms, 80 k-points, spin-polarised): 3.1 min on 16 vCPUs (AMD EPYC).", "r²SCAN+U single point (48 atoms, 80 k-points, spin-polarised): 4.6 min on 16 vCPUs (AMD EPYC).", "Together these used 2.1 vCPU-hours."]}}